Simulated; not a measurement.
{"material": "amorphous Ge₃₃Se₃₇S₃₀", "nominal_atomic_percent": {"Ge": 33.0, "S": 30.0, "Se": 37.0}, "how_its_cells_were_made": "A learned potential (a NEP) cooled 6 melts of about 100 atoms (starting temperature 1200 K) at 0.7 K/ps, under 0.3 GPa, and another, PET-MAD, annealed them. VASP, in r²SCAN+rVV10 without spin, then relaxed each glass's atoms and volume at 0 K. The melts were cooled under a load, which was chosen to bring six trial glasses near their measured densities. So fast a quench leaves more disorder than a real glass has, and the composition may really crystallise or unmix.", "cell": "Number 4 of 6. One cell's values scatter about the glass's.", "atoms_in_the_cell": {"Ge": 33, "S": 30, "Se": 37}, "structure": {"method": "A learned potential's quench, last relaxed in r²SCAN+rVV10 by our DFT code.", "cubic_cell_side_angstrom": 14.351, "positions_angstrom": {"Ge": [[2.72, 13.74, 12.31], [5.44, 7.5, 9.17], [7.22, 9.53, 11.15], [12.68, 2.73, 5.05], [10.23, 3.26, 11.72], [1.54, 7.86, 12.44], [10.4, 8.55, 2.89], [11.65, 0.2, 6.37], [6.43, 1.05, 8.27], [12.85, 11.21, 6.36], [4.82, 6.98, 1.65], [9.5, 1.6, 8.79], [9.79, 10.57, 13.01], [3.87, 13.15, 8.66], [5.87, 12.32, 3.56], [10.56, 8.74, 6.68], [8.49, 1.52, 13.5], [1.24, 6.43, 1.22], [1.12, 12.37, 7.33], [4.97, 8.78, 4.03], [13.62, 4.83, 12.42], [12.61, 5.61, 3.27], [3.17, 13.56, 1.67], [13.9, 14.06, 1.08], [1.44, 9.29, 9.02], [5.79, 1.97, 3.8], [0.59, 1.43, 12.33], [6.69, 14.19, 1.0], [11.86, 11.82, 1.3], [4.35, 3.2, 6.34], [5.14, 7.07, 12.58], [10.54, 9.01, 10.16], [3.75, 6.63, 6.71]], "S": [[3.62, 12.31, 3.47], [1.16, 8.41, 0.2], [11.42, 4.8, 12.84], [0.38, 11.83, 5.3], [3.15, 8.23, 5.3], [8.27, 3.63, 12.77], [5.72, 13.39, 7.48], [0.69, 13.73, 11.39], [9.29, 8.74, 4.86], [2.69, 4.75, 6.29], [10.02, 12.23, 0.09], [12.99, 3.41, 2.94], [10.24, 3.61, 9.54], [10.63, 1.82, 5.21], [11.59, 7.18, 9.39], [8.26, 11.43, 11.56], [8.81, 7.94, 11.15], [11.33, 0.3, 8.59], [6.25, 9.57, 9.12], [6.56, 12.02, 1.44], [3.19, 5.49, 1.81], [6.16, 6.22, 0.02], [8.64, 9.31, 1.78], [2.73, 1.52, 12.97], [6.11, 6.94, 3.48], [5.93, 6.52, 7.22], [12.71, 9.0, 6.11], [3.07, 6.24, 12.37], [11.68, 5.78, 5.28], [6.14, 6.15, 10.8]], "Se": [[8.99, 8.58, 14.08], [4.67, 1.03, 1.49], [10.05, 6.74, 7.87], [10.44, 0.96, 12.25], [14.33, 3.18, 10.85], [5.43, 9.4, 12.7], [12.02, 13.85, 2.5], [4.49, 13.0, 10.91], [13.3, 1.48, 13.99], [2.06, 0.11, 7.9], [6.22, 10.49, 5.06], [7.84, 0.61, 10.14], [6.75, 0.03, 13.01], [13.06, 4.56, 6.5], [13.88, 0.82, 5.74], [7.1, 14.08, 4.4], [14.0, 6.93, 11.37], [3.05, 10.99, 7.81], [3.04, 7.22, 8.97], [12.36, 9.83, 2.5], [9.99, 10.41, 8.31], [8.14, 1.98, 6.9], [11.79, 10.24, 11.75], [1.31, 0.44, 2.44], [3.65, 1.48, 4.94], [10.79, 6.36, 1.96], [3.03, 12.17, 14.08], [13.52, 11.83, 8.58], [4.6, 2.51, 8.66], [0.27, 4.5, 0.2], [10.96, 12.4, 5.57], [0.22, 6.9, 3.32], [13.91, 11.9, 0.11], [6.25, 4.01, 5.35], [4.09, 9.24, 1.88], [8.53, 1.23, 1.51], [1.92, 9.9, 11.35]]}}, "density": {"method": "The volume that VASP's r²SCAN+rVV10 gave after the learned potential's quench.", "known_error": "It was about 4% under the measured density in 32 chalcogenide glasses and films.", "g_per_cm3": 3.53}, "thermal_conductivity": {"method": "Calculated by the harmonic theory of Allen and Feldman, in r²SCAN+rVV10 without spin, by our plane-wave PAW DFT code. That relaxed the cell's atoms again at its volume, to 0.003 eV/Å, and found its force constants by perturbation theory, at 300 eV and Γ. They were interpolated to 4×4×4 wavevectors, with the long-ranged forces of the Born charges. A mode's diffusivity sums its couplings to the others by the heat flux, and we gave that sum's delta function a Gaussian's standard deviation of 0.52 meV, which is four spacings of the lower half of the modes. The modes have Bose–Einstein statistics, and the structure is frozen at every temperature. Anharmonicity, the long free paths of sound waves, any electrons' heat and a film's interfaces are left out.", "known_error": "It usually reads low, and it failed its check on changes. For about 35 chalcogenide glasses and films at room temperature, it gave a median of about 0.75 of the measured value, and 0.6 to 1.15 for eight in ten. Most bulk selenides read about 0.7, as did Ge₂Sb₂Te₅, the best-measured film, while one laboratory's films and two Te-rich glasses mostly read high. It followed the changes among bulk Ge–Ga–Se glasses, but among like tellurides it did worse than assuming none. Other temperatures are unchecked, and many such glasses soften or crystallise below 600 K.", "at_300_k_w_per_m_k": 0.183, "along_x_y_and_z_at_300_k_w_per_m_k": [0.177, 0.155, 0.217], "by_temperature_w_per_m_k": {"100 K": 0.157, "150 K": 0.171, "200 K": 0.177, "250 K": 0.181, "300 K": 0.183, "400 K": 0.186, "500 K": 0.187, "600 K": 0.188}}, "dielectric_response": {"method": "Perturbation theory in r²SCAN+rVV10 by our DFT code, on one shifted k-point, with the ions' part from the harmonic modes at Γ. One soft mode can dominate that part in a cell.", "known_error": "These weren't checked against measurements, and defect levels in a quenched cell's gap can inflate them. In 99 chalcogenide cells the electronic constant was a median 6% above that of a method in VASP, and the static one 9%.", "electronic_dielectric_constant": 5.56, "static_dielectric_constant": 8.12, "mean_born_charges_e": {"Ge": 2.45, "S": -1.36, "Se": -1.09}}, "run_times": ["r²SCAN+rVV10 relaxation, perturbation theory with a field and Allen–Feldman sums in our DFT code (100 atoms): 793 s on 16 vCPUs (AMD EPYC)."]}